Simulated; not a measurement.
{"formula": "AgBiIn4S8", "space_group": "R3m", "property": "Seebeck coefficient against doping and temperature", "of": {"carriers": "holes"}, "method": {"name": "Boltzmann equation at a constant relaxation time, on HSE06's bands with spin–orbit coupling, as our own script fitted them to its levels and r²SCAN's", "program": "The DFT code and BoltzTraP2 26.3.1", "known_error": "In our tests on 16 doped crystals with gaps under 1 eV in r²SCAN, it missed 66 measured coefficients by 20 μV/K in the median, and nine in ten by under 70."}, "notes": ["BoltzTraP2 interpolated the bands from 233 k-points that symmetry leaves distinct, and misses further points near the edges by about 1 meV.", "Each mass is that of one parabolic band with as many holes and the same conductivity or Seebeck coefficient. Those are of the holes alone, and count the undoped crystal's own among them.", "The values without an axis are for grains of all orientations side by side.", "While one sign of carrier conducts, the coefficient depends on how the relaxation time changes with energy, and not on its length. The second set of values has scattering in proportion to the density of states, which in doped crystals missed measurements by more, nearly always falling short, and sometimes had the wrong sign.", "The highest power factor is sought among the dopings of 10¹⁷ to 10²¹ per cm³ that give the coefficient the carriers' own sign, and leave the Fermi level within 0.5 eV of the gap.", "Doping only moves the Fermi level in the static crystal's bands, which is crude at 10²¹ per cm³. Phonon drag and polarons are left out, and whether the crystal can be so doped or so heated isn't calculated.", "The remaining notes are on the crystal's structure and ground state.", "r²SCAN puts Cu's and Ag's filled d levels too high, so such a compound's gap is typically 0.6 to 1.1 eV too narrow, and can close."], "caution": "Some of these results are doubtful; see the notes after them.", "structure": {"cell": {"a": 7.782, "c": 19.203}, "sites": [["Ag", "3a", 0, 0, 0], ["Bi", "3a", 0, 0, 0.3663], ["In", "3a", 0, 0, 0.7494], ["In", "9b", 0.1595, 0.8405, 0.2069], ["S", "3a", 0, 0, 0.1308], ["S", "3a", 0, 0, 0.6152], ["S", "9b", 0.1611, 0.8389, 0.4648], ["S", "9b", 0.1732, 0.8268, 0.9487]], "relaxed_in": "r²SCAN", "starting_structure": "a calculated one from the Alexandria database"}, "values": {"net_doping_per_cm3": [1e+18, 1e+19, 1e+20, 1e+21], "seebeck_coefficient_microvolt_per_K": {"300 K": [668, 470, 271, 71], "600 K": [608, 510, 312, 106], "900 K": [-193, 382, 329, 123]}, "seebeck_coefficient_with_scattering_by_density_of_states_microvolt_per_K": {"300 K": [668, 470, 274, 79], "600 K": [-471, 448, 318, 112], "900 K": [-363, -390, 257, 126]}, "seebeck_coefficient_by_axis_microvolt_per_K": {"a": {"300 K": [669, 470, 271, 71], "600 K": [591, 510, 312, 106], "900 K": [-221, 360, 329, 124]}, "c": {"300 K": [668, 469, 270, 71], "600 K": [628, 510, 312, 105], "900 K": [-151, 407, 328, 121]}}, "conductivity_over_relaxation_time_1e18_per_ohm_m_s": {"300 K": [0.023, 0.23, 2.2, 21], "600 K": [0.022, 0.2, 2.0, 18], "900 K": [0.18, 0.21, 1.8, 16]}, "conductivity_over_relaxation_time_by_axis_1e18_per_ohm_m_s": {"a": {"300 K": [0.018, 0.18, 1.8, 16], "600 K": [0.018, 0.16, 1.6, 14], "900 K": [0.16, 0.17, 1.4, 12]}, "c": {"300 K": [0.032, 0.32, 3.2, 29], "600 K": [0.031, 0.29, 2.9, 26], "900 K": [0.21, 0.29, 2.5, 22]}}, "undoped_seebeck_coefficient_microvolt_per_K": {"600 K": -376, "900 K": -263}, "undoped_seebeck_coefficient_with_scattering_by_density_of_states_microvolt_per_K": {"600 K": -512, "900 K": -338}, "undoped_seebeck_coefficient_by_axis_microvolt_per_K": {"a": {"600 K": -403, "900 K": -280}, "c": {"600 K": -335, "900 K": -236}}, "undoped_conductivity_over_relaxation_time_1e18_per_ohm_m_s": {"600 K": 0.017, "900 K": 0.22}, "undoped_conductivity_over_relaxation_time_by_axis_1e18_per_ohm_m_s": {"a": {"600 K": 0.015, "900 K": 0.2}, "c": {"600 K": 0.019, "900 K": 0.26}}, "undoped_carriers_of_each_sign_per_cm3": {"600 K": 1e+17, "900 K": 1.5e+18}, "fermi_level_below_the_valence_band_top_eV": {"300 K": [-0.15, -0.09, -0.02, 0.08], "600 K": [-0.33, -0.21, -0.09, 0.07], "900 K": [-0.47, -0.35, -0.17, 0.05]}, "conductivity_mass_in_electron_masses": {"300 K": [1.2, 1.2, 1.3, 1.4], "600 K": [1.4, 1.4, 1.4, 1.5], "900 K": [1.6, 1.6, 1.6, 1.8]}, "seebeck_mass_in_electron_masses": {"300 K": [3.9, 3.9, 3.7, 2.4], "600 K": [2.7, 2.7, 2.6, 1.9], "900 K": [2.1, 2.1, 2.0, 1.5]}, "highest_power_factor_over_relaxation_time_1e10_W_per_m_K2_s": {"300 K": 20, "600 K": 28, "900 K": 30}, "doping_at_that_power_factor_per_cm3": {"300 K": 3e+20, "600 K": 4e+20, "900 K": 5e+20}, "seebeck_coefficient_at_that_power_factor_microvolt_per_K": {"300 K": 181, "600 K": 187, "900 K": 194}, "gap_of_these_bands_eV": 0.66}, "ground_state": {"method": "r²SCAN", "program": "dft", "energy_above_hull_meV_per_atom": 22, "magnetic_order": "none"}, "notes_on_the_results": {"notes": ["The bands are r²SCAN's, corrected by a fit to HSE06's own levels at 34 k-points. Near the edges the fit misses a point that is left out of it by about 3 meV, on average.", "The bands have a gap of 0.66 eV, against a gap of 0.33 eV in r²SCAN with spin–orbit coupling.", "Within 0.3 eV of their top, the valence bands have maxima at a point near k = (0.22, 0.22, 1.5) (one valley, in one spin–orbit branch) and at the zone-boundary point k = (0, 0.5, 1) (one valley, in one spin–orbit branch, 0.01 eV lower). Here k is in the reciprocal axes of the conventional cell. Valleys with a barrier of under 15 meV between them count as one. Where the coupling parts the spins, a valley that is named for a point may lie beside it.", "The undoped crystal's own electrons and holes change the coefficient by 10 μV/K or more up to 10¹⁸ per cm³ at 600 K and up to 10¹⁹ at 900 K, and the second set's often at heavier doping and lower temperature too. Those values, of which some even have their sign reversed, hang on the gap, and on giving electrons and holes the same relaxation time.", "The undoped values hang on the gap, and the coefficient above all on the assumption that electrons and holes have the same relaxation time. At 300 K the gap is too wide for the sums to give them."]}, "run_times": {"this_property": ["r²SCAN+SOC single point with band energies, 7 runs (14 atoms, 4×4×4 k-mesh): from 14 s (bands at 4 k-points) to 55 s (bands at 106 k-points) on 16 vCPUs, summing to 3.7 min.", "Gaussian-process model of a hybrid's correction to the bands, 3 runs: 2 s each on 4 vCPUs (AMD EPYC), summing to 6 s.", "HSE06+SOC single point with band energies, 2 runs (14 atoms, 16 k-points, light settings): 4.9 min (bands at 12 k-points) and 13 min (bands at 18 k-points) on 16 vCPUs.", "BoltzTraP2, band interpolation and Boltzmann transport (14 atoms, 18 bands, 233 irreducible k-points): 8 s on 4 vCPUs (AMD EPYC).", "BoltzTraP2, band interpolation and search for valleys (14 atoms, 18 bands, 233 irreducible k-points): 4 s on 4 vCPUs (AMD EPYC).", "Together these used 5.7 vCPU-hours."]}}